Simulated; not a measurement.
{"series": "Core levels after adsorption of AlMe2Cl on hydroxylated HfO₂", "what_changes": "its form and face", "about": "These values are gathered from the members' own records, and the series may have further members that aren't given here. A pair of members is compared in the methods that have both. The methods disagree on it if two put it in opposite orders, each by more than any stated margin, and it's otherwise too close to tell if one is within that margin. Signs are counted likewise. A percentage is null where the mean size is within the margin. Agreement between methods doesn't show that they're right.", "quantities": [{"quantity": "Al 2p3/2 binding energy from the clean face's vacuum level, in eV", "methods_and_checks": ["Plane-wave PAW DFT in VASP 6.6.1, as the difference of total energies with and without a core hole, corrected on a surface for the hole's periodic images. Each functional takes the same structure, which r²SCAN+rVV10 in our DFT code relaxed, mostly from a learned potential's proposal. Each element's binding energies are tied to one measured line, so the functionals' agreement on their size shows little, and it's their changes between members that test them. The runs have a frozen core, and on our test molecules r²SCAN's 2p shifts of Al, Si, P and S were on average 6 to 7% larger than all-electron PySCF's, by up to 0.6 eV, and some metals' were off by as large a share or more. A small shift whose initial- and final-state parts nearly cancel can be off by a larger one. A member with unlike atoms of an element gives the sort that its note names. Unless the quantity names an element, that atom can be of another element from one member to the next, as the one that binds comes first. Outside metals each face has its own zero, its vacuum level, so a change of binding energy between faces includes that of their potentials, and spectra wouldn't show it as it stands. Members can differ in their site and coverage, and their own records have the known errors."], "members": [{"member": "hydroxylated monoclinic HfO₂(-111), with 2.3 terminal OH and 2.3 bridging OH per nm²", "note": "2p3/2 of Al in AlMe2Cl, bonded to 2 C and Cl, and to O of the surface; its sort is unchecked against measurements", "r²SCAN": 78.14, "HSE06": 78.1, "PBEsol": 77.99}, {"member": "amorphous HfO₂ with 6.7 OH per nm²", "note": "2p3/2 of Al in AlMe2Cl, bonded to 2 C and Cl, and to O of the surface; its sort is unchecked against measurements", "r²SCAN": 77.48, "HSE06": 77.43, "PBEsol": 77.34}], "agreement": {"margin": 0.1, "all methods": {"on_each_member's_sign": {"agree": 2, "disagree": 0}, "on_each_pair's_order": {"agree": 1, "disagree": 0}}, "HSE06 against r²SCAN": {"on_each_member's_sign": {"agree": 2, "disagree": 0}, "on_each_pair's_order": {"agree": 1, "disagree": 0}, "mean_difference": -0.045, "mean_absolute_difference_as_percent_of_the_mean_size": 0.1, "mean_absolute_difference_in_changes_between_members_as_percent_of_their_mean_size": 1.5}, "PBEsol against r²SCAN": {"on_each_member's_sign": {"agree": 2, "disagree": 0}, "on_each_pair's_order": {"agree": 1, "disagree": 0}, "mean_difference": -0.145, "mean_absolute_difference_as_percent_of_the_mean_size": 0.2, "mean_absolute_difference_in_changes_between_members_as_percent_of_their_mean_size": 1.5}}}, {"quantity": "shift from free AlMe2Cl's Al bonded to 2 C and Cl, in eV", "methods_and_checks": ["Plane-wave PAW DFT in VASP 6.6.1, as the difference of total energies with and without a core hole, corrected on a surface for the hole's periodic images. Each functional takes the same structure, which r²SCAN+rVV10 in our DFT code relaxed, mostly from a learned potential's proposal. Each element's binding energies are tied to one measured line, so the functionals' agreement on their size shows little, and it's their changes between members that test them. The runs have a frozen core, and on our test molecules r²SCAN's 2p shifts of Al, Si, P and S were on average 6 to 7% larger than all-electron PySCF's, by up to 0.6 eV, and some metals' were off by as large a share or more. A small shift whose initial- and final-state parts nearly cancel can be off by a larger one. A member with unlike atoms of an element gives the sort that its note names. Unless the quantity names an element, that atom can be of another element from one member to the next, as the one that binds comes first. Outside metals each face has its own zero, its vacuum level, so a change of binding energy between faces includes that of their potentials, and spectra wouldn't show it as it stands. Members can differ in their site and coverage, and their own records have the known errors."], "members": [{"member": "hydroxylated monoclinic HfO₂(-111), with 2.3 terminal OH and 2.3 bridging OH per nm²", "note": "2p3/2 of Al in AlMe2Cl, bonded to 2 C and Cl, and to O of the surface; counted from free AlMe2Cl's Al bonded to 2 C and Cl; its sort is unchecked against measurements", "r²SCAN": -2.31, "HSE06": -2.34, "PBEsol": -2.37}, {"member": "amorphous HfO₂ with 6.7 OH per nm²", "note": "2p3/2 of Al in AlMe2Cl, bonded to 2 C and Cl, and to O of the surface; counted from free AlMe2Cl's Al bonded to 2 C and Cl; its sort is unchecked against measurements", "r²SCAN": -2.98, "HSE06": -3.0, "PBEsol": -3.02}], "agreement": {"margin": 0.1, "all methods": {"on_each_member's_sign": {"agree": 2, "disagree": 0}, "on_each_pair's_order": {"agree": 1, "disagree": 0}}, "HSE06 against r²SCAN": {"on_each_member's_sign": {"agree": 2, "disagree": 0}, "on_each_pair's_order": {"agree": 1, "disagree": 0}, "mean_difference": -0.025, "mean_absolute_difference_as_percent_of_the_mean_size": 0.9, "mean_absolute_difference_in_changes_between_members_as_percent_of_their_mean_size": 1.5}, "PBEsol against r²SCAN": {"on_each_member's_sign": {"agree": 2, "disagree": 0}, "on_each_pair's_order": {"agree": 1, "disagree": 0}, "mean_difference": -0.05, "mean_absolute_difference_as_percent_of_the_mean_size": 1.9, "mean_absolute_difference_in_changes_between_members_as_percent_of_their_mean_size": 3.0}}}, {"quantity": "Cl 2p3/2 binding energy from the clean face's vacuum level, in eV", "methods_and_checks": ["Plane-wave PAW DFT in VASP 6.6.1, as the difference of total energies with and without a core hole, corrected on a surface for the hole's periodic images. Each functional takes the same structure, which r²SCAN+rVV10 in our DFT code relaxed, mostly from a learned potential's proposal. Each element's binding energies are tied to one measured line, so the functionals' agreement on their size shows little, and it's their changes between members that test them. The runs have a frozen core, and on our test molecules r²SCAN's 2p shifts of Al, Si, P and S were on average 6 to 7% larger than all-electron PySCF's, by up to 0.6 eV, and some metals' were off by as large a share or more. A small shift whose initial- and final-state parts nearly cancel can be off by a larger one. A member with unlike atoms of an element gives the sort that its note names. Unless the quantity names an element, that atom can be of another element from one member to the next, as the one that binds comes first. Outside metals each face has its own zero, its vacuum level, so a change of binding energy between faces includes that of their potentials, and spectra wouldn't show it as it stands. Members can differ in their site and coverage, and their own records have the known errors."], "members": [{"member": "hydroxylated monoclinic HfO₂(-111), with 2.3 terminal OH and 2.3 bridging OH per nm²", "note": "2p3/2 of Cl in AlMe2Cl, bonded to Al, and to Hf of the surface; its sort is unchecked against measurements", "r²SCAN": 203.76, "HSE06": 203.74, "PBEsol": 203.73}, {"member": "amorphous HfO₂ with 6.7 OH per nm²", "note": "2p3/2 of Cl in AlMe2Cl, bonded to Al; its sort is unchecked against measurements", "r²SCAN": 203.16, "HSE06": 203.13, "PBEsol": 203.17}], "agreement": {"margin": 0.1, "all methods": {"on_each_member's_sign": {"agree": 2, "disagree": 0}, "on_each_pair's_order": {"agree": 1, "disagree": 0}}, "HSE06 against r²SCAN": {"on_each_member's_sign": {"agree": 2, "disagree": 0}, "on_each_pair's_order": {"agree": 1, "disagree": 0}, "mean_difference": -0.025, "mean_absolute_difference_as_percent_of_the_mean_size": 0.0, "mean_absolute_difference_in_changes_between_members_as_percent_of_their_mean_size": 1.7}, "PBEsol against r²SCAN": {"on_each_member's_sign": {"agree": 2, "disagree": 0}, "on_each_pair's_order": {"agree": 1, "disagree": 0}, "mean_difference": -0.01, "mean_absolute_difference_as_percent_of_the_mean_size": 0.0, "mean_absolute_difference_in_changes_between_members_as_percent_of_their_mean_size": 6.7}}}, {"quantity": "shift from free AlMe2Cl's Cl bonded to Al, in eV", "methods_and_checks": ["Plane-wave PAW DFT in VASP 6.6.1, as the difference of total energies with and without a core hole, corrected on a surface for the hole's periodic images. Each functional takes the same structure, which r²SCAN+rVV10 in our DFT code relaxed, mostly from a learned potential's proposal. Each element's binding energies are tied to one measured line, so the functionals' agreement on their size shows little, and it's their changes between members that test them. The runs have a frozen core, and on our test molecules r²SCAN's 2p shifts of Al, Si, P and S were on average 6 to 7% larger than all-electron PySCF's, by up to 0.6 eV, and some metals' were off by as large a share or more. A small shift whose initial- and final-state parts nearly cancel can be off by a larger one. A member with unlike atoms of an element gives the sort that its note names. Unless the quantity names an element, that atom can be of another element from one member to the next, as the one that binds comes first. Outside metals each face has its own zero, its vacuum level, so a change of binding energy between faces includes that of their potentials, and spectra wouldn't show it as it stands. Members can differ in their site and coverage, and their own records have the known errors."], "members": [{"member": "hydroxylated monoclinic HfO₂(-111), with 2.3 terminal OH and 2.3 bridging OH per nm²", "note": "2p3/2 of Cl in AlMe2Cl, bonded to Al, and to Hf of the surface; counted from free AlMe2Cl's Cl bonded to Al; its sort is unchecked against measurements", "r²SCAN": -1.59, "HSE06": -1.59, "PBEsol": -1.63}, {"member": "amorphous HfO₂ with 6.7 OH per nm²", "note": "2p3/2 of Cl in AlMe2Cl, bonded to Al; counted from free AlMe2Cl's Cl bonded to Al; its sort is unchecked against measurements", "r²SCAN": -2.2, "HSE06": -2.2, "PBEsol": -2.2}], "agreement": {"margin": 0.1, "all methods": {"on_each_member's_sign": {"agree": 2, "disagree": 0}, "on_each_pair's_order": {"agree": 1, "disagree": 0}}, "HSE06 against r²SCAN": {"on_each_member's_sign": {"agree": 2, "disagree": 0}, "on_each_pair's_order": {"agree": 1, "disagree": 0}, "mean_difference": 0.0, "mean_absolute_difference_as_percent_of_the_mean_size": 0.0, "mean_absolute_difference_in_changes_between_members_as_percent_of_their_mean_size": 0.0}, "PBEsol against r²SCAN": {"on_each_member's_sign": {"agree": 2, "disagree": 0}, "on_each_pair's_order": {"agree": 1, "disagree": 0}, "mean_difference": -0.02, "mean_absolute_difference_as_percent_of_the_mean_size": 1.1, "mean_absolute_difference_in_changes_between_members_as_percent_of_their_mean_size": 6.6}}}, {"quantity": "C 1s binding energy from the clean face's vacuum level, in eV", "methods_and_checks": ["Plane-wave PAW DFT in VASP 6.6.1, as the difference of total energies with and without a core hole, corrected on a surface for the hole's periodic images. Each functional takes the same structure, which r²SCAN+rVV10 in our DFT code relaxed, mostly from a learned potential's proposal. Each element's binding energies are tied to one measured line, so the functionals' agreement on their size shows little, and it's their changes between members that test them. The runs have a frozen core, and on our test molecules r²SCAN's 2p shifts of Al, Si, P and S were on average 6 to 7% larger than all-electron PySCF's, by up to 0.6 eV, and some metals' were off by as large a share or more. A small shift whose initial- and final-state parts nearly cancel can be off by a larger one. A member with unlike atoms of an element gives the sort that its note names. Unless the quantity names an element, that atom can be of another element from one member to the next, as the one that binds comes first. Outside metals each face has its own zero, its vacuum level, so a change of binding energy between faces includes that of their potentials, and spectra wouldn't show it as it stands. Members can differ in their site and coverage, and their own records have the known errors."], "members": [{"member": "hydroxylated monoclinic HfO₂(-111), with 2.3 terminal OH and 2.3 bridging OH per nm²", "note": "1s of C in AlMe2Cl, bonded to 3 H and Al; the mean of 1 at 288.11 and 1 at 288.33 in r²SCAN; its sort is unchecked against measurements", "r²SCAN": 288.22, "HSE06": 288.27, "PBEsol": 288.28}, {"member": "amorphous HfO₂ with 6.7 OH per nm²", "note": "1s of C in AlMe2Cl, bonded to 3 H and Al; the mean of 1 at 287.45 and 1 at 287.54 in r²SCAN; its sort is unchecked against measurements", "r²SCAN": 287.49, "HSE06": 287.54, "PBEsol": 287.56}], "agreement": {"margin": 0.1, "all methods": {"on_each_member's_sign": {"agree": 2, "disagree": 0}, "on_each_pair's_order": {"agree": 1, "disagree": 0}}, "HSE06 against r²SCAN": {"on_each_member's_sign": {"agree": 2, "disagree": 0}, "on_each_pair's_order": {"agree": 1, "disagree": 0}, "mean_difference": 0.05, "mean_absolute_difference_as_percent_of_the_mean_size": 0.0, "mean_absolute_difference_in_changes_between_members_as_percent_of_their_mean_size": 0.0}, "PBEsol against r²SCAN": {"on_each_member's_sign": {"agree": 2, "disagree": 0}, "on_each_pair's_order": {"agree": 1, "disagree": 0}, "mean_difference": 0.065, "mean_absolute_difference_as_percent_of_the_mean_size": 0.0, "mean_absolute_difference_in_changes_between_members_as_percent_of_their_mean_size": 1.4}}}, {"quantity": "shift from free AlMe2Cl's C bonded to 3 H and Al, in eV", "methods_and_checks": ["Plane-wave PAW DFT in VASP 6.6.1, as the difference of total energies with and without a core hole, corrected on a surface for the hole's periodic images. Each functional takes the same structure, which r²SCAN+rVV10 in our DFT code relaxed, mostly from a learned potential's proposal. Each element's binding energies are tied to one measured line, so the functionals' agreement on their size shows little, and it's their changes between members that test them. The runs have a frozen core, and on our test molecules r²SCAN's 2p shifts of Al, Si, P and S were on average 6 to 7% larger than all-electron PySCF's, by up to 0.6 eV, and some metals' were off by as large a share or more. A small shift whose initial- and final-state parts nearly cancel can be off by a larger one. A member with unlike atoms of an element gives the sort that its note names. Unless the quantity names an element, that atom can be of another element from one member to the next, as the one that binds comes first. Outside metals each face has its own zero, its vacuum level, so a change of binding energy between faces includes that of their potentials, and spectra wouldn't show it as it stands. Members can differ in their site and coverage, and their own records have the known errors."], "members": [{"member": "hydroxylated monoclinic HfO₂(-111), with 2.3 terminal OH and 2.3 bridging OH per nm²", "note": "1s of C in AlMe2Cl, bonded to 3 H and Al; the mean of 1 at -1.80 and 1 at -1.58 in r²SCAN; counted from free AlMe2Cl's C bonded to 3 H and Al; its sort is unchecked against measurements", "r²SCAN": -1.69, "HSE06": -1.67, "PBEsol": -1.72}, {"member": "amorphous HfO₂ with 6.7 OH per nm²", "note": "1s of C in AlMe2Cl, bonded to 3 H and Al; the mean of 1 at -2.46 and 1 at -2.37 in r²SCAN; counted from free AlMe2Cl's C bonded to 3 H and Al; its sort is unchecked against measurements", "r²SCAN": -2.41, "HSE06": -2.4, "PBEsol": -2.44}], "agreement": {"margin": 0.1, "all methods": {"on_each_member's_sign": {"agree": 2, "disagree": 0}, "on_each_pair's_order": {"agree": 1, "disagree": 0}}, "HSE06 against r²SCAN": {"on_each_member's_sign": {"agree": 2, "disagree": 0}, "on_each_pair's_order": {"agree": 1, "disagree": 0}, "mean_difference": 0.015, "mean_absolute_difference_as_percent_of_the_mean_size": 0.7, "mean_absolute_difference_in_changes_between_members_as_percent_of_their_mean_size": 1.4}, "PBEsol against r²SCAN": {"on_each_member's_sign": {"agree": 2, "disagree": 0}, "on_each_pair's_order": {"agree": 1, "disagree": 0}, "mean_difference": -0.03, "mean_absolute_difference_as_percent_of_the_mean_size": 1.5, "mean_absolute_difference_in_changes_between_members_as_percent_of_their_mean_size": 0.0}}}, {"quantity": "shift from the substrate's own line, of a surface atom that the species has changed, in eV", "methods_and_checks": ["Plane-wave PAW DFT in VASP 6.6.1, as the difference of total energies with and without a core hole, corrected on a surface for the hole's periodic images. Each functional takes the same structure, which r²SCAN+rVV10 in our DFT code relaxed, mostly from a learned potential's proposal. Each element's binding energies are tied to one measured line, so the functionals' agreement on their size shows little, and it's their changes between members that test them. The runs have a frozen core, and on our test molecules r²SCAN's 2p shifts of Al, Si, P and S were on average 6 to 7% larger than all-electron PySCF's, by up to 0.6 eV, and some metals' were off by as large a share or more. A small shift whose initial- and final-state parts nearly cancel can be off by a larger one. A member with unlike atoms of an element gives the sort that its note names. Unless the quantity names an element, that atom can be of another element from one member to the next, as the one that binds comes first. Outside metals each face has its own zero, its vacuum level, so a change of binding energy between faces includes that of their potentials, and spectra wouldn't show it as it stands. Members can differ in their site and coverage, and their own records have the known errors."], "members": [{"member": "hydroxylated monoclinic HfO₂(-111), with 2.3 terminal OH and 2.3 bridging OH per nm²", "note": "4f7/2 of surface Hf bonded to 6 O, and to Cl of the species; its sort is unchecked against measurements", "r²SCAN": 0.12, "HSE06": 0.14, "PBEsol": 0.1}, {"member": "amorphous HfO₂ with 6.7 OH per nm²", "note": "1s of surface O bonded to H and Hf, and to Al of the species; its sort is unchecked against measurements", "r²SCAN": 1.82, "HSE06": 1.8, "PBEsol": 1.62}], "agreement": {"margin": 0.1, "all methods": {"on_each_member's_sign": {"agree": 1, "disagree": 0, "too_close_to_tell": 1}, "on_each_pair's_order": {"agree": 1, "disagree": 0}}, "HSE06 against r²SCAN": {"on_each_member's_sign": {"agree": 2, "disagree": 0}, "on_each_pair's_order": {"agree": 1, "disagree": 0}, "mean_difference": 0.0, "mean_absolute_difference_as_percent_of_the_mean_size": 2.1, "mean_absolute_difference_in_changes_between_members_as_percent_of_their_mean_size": 2.4}, "PBEsol against r²SCAN": {"on_each_member's_sign": {"agree": 1, "disagree": 0, "too_close_to_tell": 1}, "on_each_pair's_order": {"agree": 1, "disagree": 0}, "mean_difference": -0.11, "mean_absolute_difference_as_percent_of_the_mean_size": 11.3, "mean_absolute_difference_in_changes_between_members_as_percent_of_their_mean_size": 10.6}}}]}